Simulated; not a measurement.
{"material": "NiAl(110) on B-ended ScB₂(0001) (aluminium diboride structure)", "family": "metal films on borides", "design": {"metal": "NiAl(110)", "substrate": "ScB2(0001):B"}, "interface": "NiAl(110) on B-ended ScB₂(0001) (aluminium diboride structure)", "metal_structure": "caesium chloride", "model": "A clean film on a clean face, at 0 K. It is strained to a common cell with at least six of its atoms to a layer, and never to a smaller one or a multiple of that, even where the two lattices match, so it usually meets the face at many different sites. The work of adhesion is the work to part them, or twice the metal's surface energy if that is less. The contact angle follows from it by the Young–Dupré equation.", "method": "r²SCAN+rVV10 with PAW at 450 eV, in the DFT code. The learned potential PET-MAD searched for the face's reconstruction and the film's placing, and DFT relaxed the lowest that it found, with the ceramic's lower half held and the film's outer layers rigid. There is no dipole correction. Each material's crystal and surface energy, and an insulator's band edges, were calculated once beforehand, and aren't among this design's timed runs.", "check_against_measurements": {"summary": "The work of adhesion was compared with published wetting, mostly read at second hand (Samsonov 1973, Passerone 2006 and 2007, and others). Nearly all is of liquid drops, whose works were divided by 0.78, the median ratio of the liquids' measured tensions to the calculated surface energies. On 18 pairs, changes were 1.21 J/m² off, against 1.36 for predicting none. All 18 were calculated to wet fully, though 13 were measured at over 90°, perhaps on oxidised faces. Each value is then twice the metal's surface energy, whatever the substrate. With one disputed pair, Cu on TiB₂, the method is no better than predicting no change. The height is unchecked. Those pairs are all on TiB₂, ZrB₂ and HfB₂, so the other borides are unchecked, as are films of Sb, Bi and compounds.", "properties": {"work of adhesion": {"bar": "missed, with an error in a change of 1.21 J/m² where at most 0.45 was allowed, and 55% of signs right where 80% were needed", "least_change_taken_as_resolved": "1.3 J/m²"}}}, "warnings": ["This face's ending names its highest atoms, or an ionic crystal's highest cation, which needn't make up its whole outer plane.", "The film is perfectly ordered, and none of its elements is let gather at a face. Its contact angle is only formal."], "work_of_adhesion_J_per_m2": 4.0, "work_to_part_J_per_m2": 4.26, "work_to_part_before_sides_relax_J_per_m2": 4.54, "work_to_part_by_PET_MAD_J_per_m2": 3.67, "given_back_as_sides_relax_J_per_m2": {"film": 0.11, "ceramic": 0.17}, "contact_angle_degrees": 0, "metal_surface_energy_J_per_m2": 2.0, "ceramic_surface_energy_mean_of_both_faces_J_per_m2": 3.67, "first_layer_above_highest_ceramic_atom_angstrom": 1.82, "first_layer_to_nearest_ceramic_atom": {"Al–B": {"least_angstrom": 2.21, "mean_angstrom": 2.25, "film_atoms": 6, "film_atoms_near_the_least": 6, "near_means_within_angstrom": 0.35}, "Al–Sc": {"least_angstrom": 3.27, "mean_angstrom": 3.63, "film_atoms": 6, "film_atoms_near_the_least": 3, "near_means_within_angstrom": 0.35}, "Ni–B": {"least_angstrom": 2.02, "mean_angstrom": 2.08, "film_atoms": 6, "film_atoms_near_the_least": 6, "near_means_within_angstrom": 0.35}, "Ni–Sc": {"least_angstrom": 3.84, "mean_angstrom": 3.94, "film_atoms": 6, "film_atoms_near_the_least": 6, "near_means_within_angstrom": 0.35}}, "in_the_top_angstrom_of_a_cell_of_the_bare_face": "2 B", "area_angstrom2": 68.3, "film_principal_strains": [0.0359, -0.0484], "angle_as_laid_between_film_shortest_in_plane_bond_and_face_shortest_repeat_degrees": 27.0, "k_mesh": [5, 2, 1], "crystals": ["ScB₂ is indexed in P6/mmm, with a = 3.139 Å, c = 3.518 Å, as DFT relaxed it. It started from the Crystallography Open Database's entry 1510831, which PET-MAD relaxed first.", "NiAl is indexed in Pm-3m, with a = 2.857 Å, as DFT relaxed it. It started from the Crystallography Open Database's entry 9008802, which PET-MAD relaxed first."], "structure_relaxed_by_PET_MAD": {"cell_angstrom": [[4.709, 2.719, 0.0], [-6.279, 10.875, 0.0], [0.0, 0.0, 27.807]], "elements": ["B", "B", "B", "B", "B", "B", "B", "B", "B", "B", "B", "B", "B", "B", "B", "B", "Sc", "Sc", "Sc", "Sc", "Sc", "Sc", "Sc", "Sc", "B", "B", "B", "B", "B", "B", "B", "B", "B", "B", "B", "B", "B", "B", "B", "B", "Sc", "Sc", "Sc", "Sc", "Sc", "Sc", "Sc", "Sc", "B", "B", "B", "B", "B", "B", "B", "B", "B", "B", "B", "B", "B", "B", "B", "B", "Sc", "Sc", "Sc", "Sc", "Sc", "Sc", "Sc", "Sc", "Al", "Al", "Al", "Al", "Al", "Al", "Ni", "Ni", "Ni", "Ni", "Ni", "Ni", "Al", "Al", "Al", "Al", "Al", "Al", "Ni", "Ni", "Ni", "Ni", "Ni", "Ni", "Al", "Al", "Al", "Al", "Al", "Al", "Ni", "Ni", "Ni", "Ni", "Ni", "Ni", "Al", "Al", "Al", "Al", "Al", "Al", "Ni", "Ni", "Ni", "Ni", "Ni", "Ni"], "positions_angstrom": [[-0.019, 9.076, 14.306], [-3.125, 9.08, 14.204], [1.594, 6.275, 14.318], [-1.604, 6.345, 14.384], [3.09, 3.674, 14.333], [0.021, 3.635, 14.176], [-1.562, 11.764, 14.281], [1.56, 0.867, 14.382], [-3.138, 7.276, 14.307], [-1.589, 9.969, 14.204], [-1.519, 4.479, 14.317], [0.019, 7.284, 14.383], [-0.014, 1.882, 14.331], [1.554, 4.522, 14.176], [-4.694, 9.956, 14.282], [3.182, 1.805, 14.38], [0.003, 10.874, 12.571], [-3.148, 10.894, 12.523], [1.578, 8.147, 12.567], [-1.558, 8.141, 12.527], [3.142, 5.437, 12.517], [-0.016, 5.469, 12.569], [4.702, 2.736, 12.566], [1.589, 2.689, 12.565], [0.005, 9.061, 10.77], [-3.137, 9.06, 10.767], [1.57, 6.343, 10.768], [-1.571, 6.339, 10.767], [3.141, 3.621, 10.767], [0.006, 3.625, 10.771], [-1.565, 11.781, 10.769], [1.568, 0.902, 10.766], [-3.14, 7.247, 10.77], [-1.568, 9.967, 10.768], [-1.569, 4.532, 10.768], [0.006, 7.25, 10.768], [0.003, 1.81, 10.767], [1.567, 4.527, 10.772], [-4.711, 9.966, 10.77], [3.144, 1.814, 10.766], [-4.709, 8.156, 9.002], [-3.139, 10.875, 9.002], [-3.139, 5.438, 9.002], [-1.57, 8.156, 9.002], [-1.57, 2.719, 9.002], [0.0, 5.438, 9.002], [0.0, 0.0, 9.002], [1.57, 2.719, 9.002], [0.0, 9.063, 7.219], [-3.139, 9.063, 7.219], [1.57, 6.344, 7.219], [-1.569, 6.344, 7.219], [3.14, 3.625, 7.219], [0.0, 3.625, 7.219], [-1.569, 11.782, 7.219], [1.57, 0.907, 7.219], [-3.14, 7.25, 7.218], [-1.57, 9.969, 7.218], [-1.57, 4.531, 7.218], [-0.001, 7.25, 7.218], [-0.001, 1.812, 7.218], [1.569, 4.531, 7.218], [-4.71, 9.969, 7.218], [3.139, 1.812, 7.218], [0.0, 10.875, 5.5], [-3.139, 10.875, 5.5], [1.57, 8.156, 5.5], [-1.57, 8.156, 5.5], [3.139, 5.437, 5.5], [0.0, 5.437, 5.5], [-1.57, 13.594, 5.5], [1.57, 2.718, 5.5], [-4.21, 18.176, 16.207], [-2.024, 14.388, 16.197], [-6.261, 21.728, 15.858], [-1.778, 19.4, 16.034], [0.25, 15.888, 16.07], [-3.894, 23.064, 16.23], [-4.035, 20.585, 16.292], [-1.96, 16.956, 16.151], [0.153, 13.333, 16.274], [-6.385, 19.231, 16.29], [-4.279, 15.617, 16.151], [-2.197, 11.974, 16.272], [-5.204, 19.895, 18.28], [-3.115, 16.278, 18.236], [-1.025, 12.657, 18.27], [-2.857, 21.269, 18.278], [-0.76, 17.636, 18.206], [1.337, 14.003, 18.27], [-2.962, 18.771, 18.184], [-0.882, 15.159, 18.192], [-5.112, 22.376, 18.144], [-5.35, 17.391, 18.183], [-3.262, 13.785, 18.192], [-7.396, 21.057, 18.144], [-4.161, 18.088, 20.287], [-2.068, 14.463, 20.287], [-6.254, 21.713, 20.287], [-1.806, 19.447, 20.287], [0.286, 15.822, 20.287], [-3.899, 23.072, 20.287], [-4.03, 20.58, 20.287], [-1.937, 16.955, 20.287], [0.156, 13.33, 20.287], [-6.385, 19.22, 20.287], [-4.292, 15.595, 20.287], [-2.199, 11.97, 20.287], [-5.208, 19.9, 22.307], [-3.115, 16.275, 22.307], [-1.022, 12.65, 22.307], [-2.853, 21.26, 22.307], [-0.76, 17.635, 22.307], [1.333, 14.01, 22.307], [-2.984, 18.767, 22.307], [-0.891, 15.142, 22.307], [-5.077, 22.392, 22.307], [-5.338, 17.408, 22.307], [-3.245, 13.783, 22.307], [-7.431, 21.033, 22.307]]}, "structure_relaxed_by_DFT": {"cell_angstrom": [[4.709, 2.719, 0.0], [-6.279, 10.875, 0.0], [0.0, 0.0, 27.807]], "elements": ["B", "B", "B", "B", "B", "B", "B", "B", "B", "B", "B", "B", "B", "B", "B", "B", "Sc", "Sc", "Sc", "Sc", "Sc", "Sc", "Sc", "Sc", "B", "B", "B", "B", "B", "B", "B", "B", "B", "B", "B", "B", "B", "B", "B", "B", "Sc", "Sc", "Sc", "Sc", "Sc", "Sc", "Sc", "Sc", "B", "B", "B", "B", "B", "B", "B", "B", "B", "B", "B", "B", "B", "B", "B", "B", "Sc", "Sc", "Sc", "Sc", "Sc", "Sc", "Sc", "Sc", "Al", "Al", "Al", "Al", "Al", "Al", "Ni", "Ni", "Ni", "Ni", "Ni", "Ni", "Al", "Al", "Al", "Al", "Al", "Al", "Ni", "Ni", "Ni", "Ni", "Ni", "Ni", "Al", "Al", "Al", "Al", "Al", "Al", "Ni", "Ni", "Ni", "Ni", "Ni", "Ni", "Al", "Al", "Al", "Al", "Al", "Al", "Ni", "Ni", "Ni", "Ni", "Ni", "Ni"], "positions_angstrom": [[-0.024, 9.079, 14.244], [-3.147, 9.088, 14.143], [1.576, 6.295, 14.238], [-1.598, 6.353, 14.285], [3.092, 3.659, 14.254], [0.013, 3.638, 14.12], [-1.568, 11.783, 14.201], [1.561, 0.878, 14.285], [-3.141, 7.278, 14.244], [-1.586, 9.988, 14.142], [-1.529, 4.502, 14.238], [0.007, 7.279, 14.285], [-0.005, 1.871, 14.254], [1.553, 4.527, 14.121], [-4.71, 9.968, 14.201], [3.169, 1.805, 14.286], [0.0, 10.875, 12.532], [-3.15, 10.893, 12.488], [1.573, 8.151, 12.536], [-1.565, 8.148, 12.497], [3.139, 5.439, 12.48], [-0.016, 5.466, 12.527], [4.698, 2.738, 12.532], [1.584, 2.695, 12.524], [0.0, 9.064, 10.761], [-3.142, 9.064, 10.75], [1.567, 6.348, 10.755], [-1.573, 6.344, 10.758], [3.138, 3.626, 10.752], [0.0, 3.628, 10.765], [-1.569, 11.786, 10.759], [1.565, 0.908, 10.755], [-3.14, 7.251, 10.761], [-1.569, 9.972, 10.75], [-1.572, 4.535, 10.755], [0.002, 7.253, 10.758], [0.001, 1.814, 10.752], [1.567, 4.533, 10.765], [-4.712, 9.971, 10.759], [3.14, 1.817, 10.755], [-4.709, 8.156, 9.002], [-3.139, 10.875, 9.002], [-3.139, 5.438, 9.002], [-1.57, 8.156, 9.002], [-1.57, 2.719, 9.002], [0.0, 5.438, 9.002], [0.0, 0.0, 9.002], [1.57, 2.719, 9.002], [0.0, 9.063, 7.219], [-3.139, 9.063, 7.219], [1.57, 6.344, 7.219], [-1.569, 6.344, 7.219], [3.14, 3.625, 7.219], [0.0, 3.625, 7.219], [-1.569, 11.782, 7.219], [1.57, 0.907, 7.219], [-3.14, 7.25, 7.218], [-1.57, 9.969, 7.218], [-1.57, 4.531, 7.218], [-0.001, 7.25, 7.218], [-0.001, 1.812, 7.218], [1.569, 4.531, 7.218], [-4.71, 9.969, 7.218], [3.139, 1.812, 7.218], [0.0, 10.875, 5.5], [-3.139, 10.875, 5.5], [1.57, 8.156, 5.5], [-1.57, 8.156, 5.5], [3.139, 5.437, 5.5], [0.0, 5.437, 5.5], [-1.57, 13.594, 5.5], [1.57, 2.718, 5.5], [-4.193, 18.142, 16.165], [-2.04, 14.413, 16.148], [-6.262, 21.724, 15.803], [-1.79, 19.418, 15.988], [0.259, 15.87, 16.028], [-3.887, 23.05, 16.155], [-4.03, 20.56, 16.22], [-1.961, 16.956, 16.08], [0.144, 13.338, 16.19], [-6.369, 19.209, 16.22], [-4.282, 15.616, 16.08], [-2.201, 11.984, 16.19], [-5.211, 19.906, 18.202], [-3.122, 16.287, 18.157], [-1.031, 12.666, 18.187], [-2.871, 21.291, 18.196], [-0.767, 17.647, 18.13], [1.338, 14.001, 18.184], [-2.968, 18.792, 18.122], [-0.88, 15.163, 18.128], [-5.124, 22.384, 18.067], [-5.368, 17.406, 18.123], [-3.268, 13.784, 18.128], [-7.4, 21.07, 18.066], [-4.165, 18.094, 20.21], [-2.072, 14.47, 20.21], [-6.258, 21.72, 20.21], [-1.81, 19.454, 20.21], [0.283, 15.829, 20.21], [-3.903, 23.079, 20.21], [-4.034, 20.587, 20.21], [-1.941, 16.962, 20.21], [0.152, 13.337, 20.21], [-6.388, 19.227, 20.21], [-4.296, 15.602, 20.21], [-2.202, 11.977, 20.21], [-5.211, 19.907, 22.23], [-3.118, 16.282, 22.23], [-1.025, 12.657, 22.23], [-2.857, 21.266, 22.23], [-0.764, 17.642, 22.23], [1.329, 14.016, 22.23], [-2.987, 18.774, 22.23], [-0.894, 15.149, 22.23], [-5.08, 22.399, 22.23], [-5.342, 17.415, 22.23], [-3.249, 13.79, 22.23], [-7.435, 21.04, 22.23]]}, "work_of_adhesion_is_capped": "The calculated work to part is larger than the metal's own work of cohesion, so the work of adhesion is the latter. The work to part is the interface's, and a margin of under about 0.1 J/m² doesn't settle which would break first.", "run_times": ["search of a film's placings with PET-MAD (120 atoms): 86 s on 16 vCPUs (AMD EPYC).", "r²SCAN+rVV10 relaxation of a slab, 5 runs (48 to 120 atoms): 57 to 212 s each on 16 vCPUs (AMD EPYC, Intel Xeon)."]}